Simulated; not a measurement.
{"formula": "SrFe2OSe2", "space_group": "Pmmn", "property": "altermagnetism and spin splitting", "method": {"name": "r²SCAN", "program": "dft", "known_error": "Its classing of a given order agreed with a second analysis for all 137 antiferromagnets in our tests, so it is as sure as the calculated order and structure."}, "notes": ["These values belong to the calculated collinear order, which may well not be the real one, and another order would have others.", "In the calculated order, spins are opposed in half of the Fe–Fe pairs at 2.86 Å and in all at 3.31 Å. The real crystal's pattern can be another.", "The remaining notes are on the crystal's structure and ground state.", "r²SCAN can choose the wrong magnetic order, or give one to a crystal that really has none.", "r²SCAN puts the magnetic metals Cr, Fe and Co too low in energy beside many of their compounds, so this crystal's energy above the hull may be too high."], "caution": "The crystal's structure or ground state is in some doubt; see the notes after the results.", "structure": {"origin_choice": 2, "cell": {"a": 3.978, "b": 9.509, "c": 6.577}, "sites": [["Sr", "2a", 0.25, 0.25, 0.0214], ["Fe", "4e", 0.25, 0.5757, 0.6118], ["O", "2b", 0.25, 0.75, 0.7452], ["Se", "4e", 0.25, 0.5512, 0.2454]], "relaxed_in": "r²SCAN", "starting_structure": "a calculated one from the Materials Project"}, "values": {"is_altermagnet": false, "largest_spin_moment_within_a_sphere_μB": 2.97, "best_other_order_less_best_altermagnet_meV_per_magnetic_atom": -10}, "measured": ["Measured: ordered moment 3.5 μB (for Fe, 10 K, neutron powder diffraction)."], "ground_state": {"method": "r²SCAN", "program": "dft", "energy_above_hull_meV_per_atom": 29, "magnetic_order": "antiferromagnetic"}, "notes_on_the_results": {"notes": ["It isn't an altermagnet, since a translation takes one spin's atoms to the other's, which makes the two spins' bands the same at every k-point. Of the orders that were searched, the best altermagnet lies 10 meV per Fe higher.", "The remaining notes are on the crystal's structure and ground state.", "In its magnetic order, a distortion strains the crystal by up to 1.5% and shifts atoms by up to 0.08 Å, which is averaged out in the structure that is given.", "Without a U, the gap in r²SCAN of a compound with moments on an open d shell can be several times too narrow."]}}